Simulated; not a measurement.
{"formula": "LiH2As3O9", "space_group": "P2_1/c", "property": "refractive index and optical absorption", "method": {"name": "r²SCAN by independent particles, moved to HSE06's gap, without excitons, local fields, phonons or spin–orbit coupling", "program": "dft", "known_error": "In our tests on 54 crystals with direct gaps over 1.2 eV, it missed the refractive index measured below the gap by 3% on average, while Abbe numbers were about a quarter too high, and absorption near the edge was often only half the measured."}, "notes": ["The remaining notes are on the crystal's structure and ground state.", "The gap in r²SCAN is typically 20 to 30% too narrow, by our tests."], "values": {"refractive_index_at_long_wavelengths": 1.65, "electronic_permittivity": 2.73, "refractive_index_at_589_nm": 1.67, "refractive_index_at_589_nm_by_polarisation": {"at 57° from c": 1.66, "along b": 1.67, "at 27° from a": 1.68}, "birefringence_at_long_wavelengths": 0.014, "birefringence_at_589_nm": 0.016, "abbe_number": 52, "onset_of_direct_absorption_at_1_per_μm_eV": 5.46, "onset_above_band_gap_eV": 0.24, "onset_of_direct_absorption_at_10_per_μm_eV": 6.34, "direct_absorption_at_589_nm_per_μm": 0, "efficiency_of_an_ideal_solar_cell_0.5_μm_thick_by_direct_absorption_percent": 0.0}, "structure": {"cell": {"a": 9.69, "b": 8.612, "c": 10.15, "beta": 119.66}, "sites": [["Li", "4e", 0.122, 0.1058, 0.0045], ["H", "4e", 0.164, 0.2369, 0.786], ["H", "4e", 0.2432, 0.5794, 0.0368], ["As", "4e", 0.0963, 0.7408, 0.3611], ["As", "4e", 0.42, 0.6216, 0.4072], ["As", "4e", 0.4302, 0.1808, 0.7522], ["O", "4e", 0.0704, 0.6164, 0.4687], ["O", "4e", 0.0743, 0.2194, 0.8064], ["O", "4e", 0.1525, 0.5758, 0.9337], ["O", "4e", 0.2137, 0.6733, 0.2901], ["O", "4e", 0.2631, 0.2241, 0.1907], ["O", "4e", 0.375, 0.0602, 0.9708], ["O", "4e", 0.4065, 0.5194, 0.239], ["O", "4e", 0.4234, 0.7279, 0.5674], ["O", "4e", 0.4816, 0.7007, 0.8568]], "relaxed_in": "r²SCAN", "starting_structure": "a measured one from the Crystallography Open Database"}, "ground_state": {"method": "r²SCAN", "program": "dft", "energy_above_hull_meV_per_atom": 3, "magnetic_order": "none"}, "notes_on_the_results": {"notes": ["Every transition is moved up by 1.29 eV, which makes the least direct gap 5.23 eV, as in HSE06. That is also its band gap.", "The transition across r²SCAN's least direct gap, at Γ, is forbidden or nearly so: its Kane energy 2|p|²/m is under 0.01 eV. The first transition at that point whose mean Kane energy is 1 eV or more lies 1.23 eV higher.", "Some polarisation reaches 1 per μm at 5.42 eV, and at 5.66 eV all of them do, a spread of 0.24 eV. The first polarisation lies at 13° from c and the last along b, 90° apart.", "Up to 12 eV, the mean ε₂, smoothed by 0.1 eV, has a peak of 1.8 at 8.2 eV.", "The onsets share the error of HSE06's gap. In our tests on crystals other than halides to which it gave 4 to 6 eV, HSE06 missed 14 measured band gaps by 0.4 eV on average, nearly always too narrow, and 28 edges of absorption by as much, either way."]}, "run_times": {"this_property": ["HSE06 single point with band energies (60 atoms, 8 k-points, bands at 4 k-points): 69 s on 32 vCPUs (Intel Xeon).", "r²SCAN single point with independent-particle optics (60 atoms, 30 k-points, 372 bands, k·p interpolation between the k-points): 60 s on 16 vCPUs (AMD EPYC).", "r²SCAN single point with independent-particle optics (60 atoms, 30 k-points, 1 k-point for the optics, 98 empty bands): 29 s on 16 vCPUs (AMD EPYC).", "Together these used 61 vCPU-minutes."]}}